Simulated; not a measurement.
{"formula": "YScZn4", "space_group": "Immm", "property": "optical response and colour of a metal", "method": {"name": "r²SCAN", "program": "dft", "known_error": "In our tests on 21 metals, its reflectance near 633 nm missed the measured one by 4 percentage points in the median, but by 19 to 28 in copper, TiN and AuAl₂, and in an earlier test by 38 in VN."}, "notes": ["The spectrum is that of independent particles, without local fields or spin–orbit coupling. The free electrons' damping isn't calculated, but taken as 0.1 eV. The transitions between bands are smeared by 0.1 eV, and their lifetimes, which would smooth peaks and dips, are left out.", "A reflectance is a flat surface's at normal incidence, and the colour is that of its mirror reflection in daylight. They and ε are means over polarisations. The film is free-standing and has that mean ε, and the sunlight is AM1.5G. The sphere is far smaller than the wavelength, and a value for a range is a mean over photon energy. The dip is the lowest clear local minimum from 390 to 750 nm, and its place is only rough.", "The lowest plasmon is taken as the first energy at which ε₁ rises through zero with an ε₂ under 2, or under 5 if that zero is sharp. The strongest peak of energy loss can lie far higher. Over 8 eV ε₁ often grazes zero, so the plasmon can be many eV wide, and another zero could have counted. Its energy hasn't been tested against measurement."], "structure": {"cell": {"a": 4.348, "b": 6.757, "c": 7.579}, "sites": [["Y", "2a", 0, 0, 0], ["Sc", "2d", 0.5, 0, 0.5], ["Zn", "8l", 0, 0.2366, 0.3338]], "relaxed_in": "r²SCAN", "starting_structure": "a calculated one from the Alexandria database"}, "values": {"unscreened_plasma_energy_of_free_electrons_eV": 5.01, "least_unscreened_plasma_energy_over_polarisations_eV": 4.47, "polarisation_of_plasmon_and_onset": "along b", "lowest_plasmon_eV": 13.54, "interband_onset_eV": null, "reflectance_percent": {"450 nm": 36, "550 nm": 48, "633 nm": 60, "650 nm": 60}, "permittivity_at_633_nm": {"ε1": -6.8, "ε2": 12}, "dip_in_reflectance": {"wavelength_nm": 450, "reflectance_percent": 36}, "interband_ε2": {"0.5 eV": 57, "0.75 eV": 36, "1 eV": 20, "1.25 eV": 17, "1.5 eV": 17, "2 eV": 11, "3 eV": 8.0, "5 eV": 9.8}, "plasmonic_quality_−ε1/ε2_at_633_nm": 0.58, "colour_CIELAB": {"L*": 75, "a*": 6, "b*": 14, "C*": 15}, "sunlight_absorbed_by_an_opaque_piece_percent": 40, "daylight_through_a_10_nm_film_percent": 44, "width_of_hyperbolic_range_eV": 0.0, "absorption_of_a_small_sphere_in_water_um2_per_um3": {"400 to 700 nm": 25, "700 to 1350 nm": 6.6}, "mean_interband_ε2_from_800_to_2500_nm": 27}, "ground_state": {"method": "r²SCAN", "program": "dft", "energy_above_hull_meV_per_atom": 32, "magnetic_order": "none"}, "notes_on_the_results": {"notes": ["The free electrons' plasma energy is 5.01 eV (4.6 along a, 5.8 along b and 4.5 along c). The plasmon is given for light polarised along b, where the crystal conducts best. That polarisation's ε₁ first rises through zero at 3.69 eV, but with an ε₂ of 6.5 that is too damped to count as a plasmon. The lowest zero that is sharp, or has little loss, is the plasmon at 13.54 eV.", "Up to 8 eV, the mean ε₂ of the transitions between bands has a local peak of 12 at 4.0 eV. For light polarised along b, the ε₂ of the transitions between bands is already over 1 at 0.3 eV, the lowest energy that is looked at, so no onset is given. A clear window, in which it stays under 1 just above the plasmon, is looked for only where the plasmon lies under 5 eV.", "At 633 nm, depending on the polarisation, it reflects 57% along a, 64% along b and 58% along c, a contrast of 6 points by the unrounded values.", "The absorption of a small sphere of it in water has no strong, clear peak between 0.5 and 5 eV, but rises to 55 μm² per μm³ by 5 eV. The sphere's plasmon needs ε₁ near −3.5 and a small ε₂.", "From 2.36 eV to 3.68 eV, ε₁ is negative for one polarisation and positive for another, and that is the widest of several such stretches. But to count as hyperbolic it has to be larger in size than ε₂ in both, and no such range is 0.05 eV wide. Within that stretch it comes nearest at 2.60 eV, where ε is 1.9 + 7.4i along a, −3.7 + 8.8i along b and 2.5 + 5.9i along c.", "The remaining notes are on the crystal's structure and ground state.", "The crystal lies 32 meV per atom above another structure of this formula, one built by analogy with a form of YMgZn₄, in space group P6/mmm."]}, "run_times": {"this_property": ["r²SCAN single point with independent-particle optics (6 atoms, 576 k-points, 288-point k-mesh for the optics, 80 bands, k·p interpolation between the k-points): 53 s on 4 vCPUs (Intel Xeon)."]}}